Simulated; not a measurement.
{"formula": "Ni4Rh", "space_group": "I4/m", "property": "magnetic ground state among collinear orders", "method": {"name": "r²SCAN", "program": "dft", "known_error": "On metals of V to Ni other than oxides and halides in our tests, it told rightly whether a magnet has a net moment or is an antiferromagnet in 82 of 96, made strong magnets' net moments 14% too large on average, and gave moments to 13 of 22 that have no magnetic order. Its competing phases and elements may have used one too. Put on one zero, their energies agreed within 0.13 meV per atom in nine of ten, but about one magnetic run in fifty ended in another state."}, "notes": ["The moments are spins alone, and a site's is that within a sphere whose radius is about 0.4 of its atom's shortest bond.", "Moments that are too large can reverse the polarisation's sign, as they do in iron.", "In our tests r²SCAN made most magnetic metals' net moments too large, a few by over half. A weak moment can be several times too large, and even a large one may not be real."], "caution": "Some of these results are doubtful; see the notes after them.", "values": {"magnetic_order": "ferromagnetic", "kind_of_order_is_decided_in_this_method": true, "net_moment_μB_per_formula_unit": 3.95, "magnetisation_T": 0.82, "site_moments_μB": {"Ni": 0.87, "Rh": 0.8}, "spin_polarisation_at_fermi_level_percent": -75, "list_of_orders": [{"order": "parallel spins", "energy_meV_per_magnetic_atom": 0}, {"order": "spins opposed in none of the Ni–Ni pairs at 2.47 Å, half at 2.49 Å, 1/4 at 2.55 Å and half at 3.56 Å (0.6 μB on Ni and 0.2 μB on Rh)", "energy_meV_per_magnetic_atom": 89}, {"order": "spins opposed in all of the Ni–Ni pairs at 2.47 Å, half at 2.49 Å, 1/4 at 2.55 Å and half at 3.56 Å (0.3 to 0.8 μB on Ni and 0.6 μB on Rh)", "energy_meV_per_magnetic_atom": 91}, {"order": "spins opposed in all of the Ni–Ni pairs at 2.47 Å, half at 2.49 Å, 3/4 at 2.55 Å and 1/4 at 3.56 Å (0.5 μB on Ni and no moment on Rh)", "energy_meV_per_magnetic_atom": 95}]}, "structure": {"cell": {"a": 5.64, "c": 3.554}, "sites": [["Ni", "8h", 0.1958, 0.4017, 0], ["Rh", "2a", 0, 0, 0]], "relaxed_in": "r²SCAN", "starting_structure": "a calculated one from the Alexandria database"}, "ground_state": {"method": "r²SCAN", "program": "dft", "energy_above_hull_meV_per_atom": 0}, "notes_on_the_results": {"notes": ["By their coarse meshes of k-points, the list's energies can be several meV off.", "The polarisation is averaged over about 0.1 eV, and is negative since it favours the minority spin.", "This is the lowest state found from 11 collinear starts. The list's distances and energies, per Ni or Rh atom, are from rougher runs with fewer k-points, on the structure relaxed from parallel spins. With the two compared states relaxed and with the full k-points, the best other state lies 88 meV per Ni or Rh atom higher. The list leaves out further states, from +99 up.", "The ground state leaves out spin–orbit coupling, which is strong on Rh, and can change or remove the moments, and with them the order and any gap."]}}